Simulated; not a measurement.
{"formula": "HgAl2Se4", "space_group": "I-4", "property": "Seebeck coefficient against doping and temperature", "of": {"carriers": "electrons"}, "method": {"name": "Boltzmann equation at a constant relaxation time, on HSE06's bands with spin–orbit coupling, as our own script fitted them to its levels and r²SCAN's", "program": "The DFT code and BoltzTraP2 26.3.1", "known_error": "In our only tests with gaps over 1 eV in r²SCAN, on three oxides and TiCoSb, whose gaps reach 2.2 eV, it fell short of all 14 measured coefficients, typically by a third."}, "notes": ["BoltzTraP2 interpolated the bands from 248 k-points that symmetry leaves distinct, and misses further points near the edges by about 1 meV.", "Each mass is that of one parabolic band with as many electrons and the same conductivity or Seebeck coefficient.", "The values without an axis are for grains of all orientations side by side.", "While one sign of carrier conducts, the coefficient depends on how the relaxation time changes with energy, and not on its length. The second set of values has scattering in proportion to the density of states, which in doped crystals missed measurements by more, nearly always falling short, and sometimes had the wrong sign.", "Doping only moves the Fermi level in the static crystal's bands, which is crude at 10²¹ per cm³. Phonon drag and polarons are left out, and whether the crystal can be so doped or so heated isn't calculated.", "The remaining notes are on the crystal's structure and ground state.", "The gap in r²SCAN is typically 20 to 30% too narrow, by our tests.", "With spin–orbit coupling a gap in r²SCAN is usually too narrow, so it needn't be nearer the real one than the gap without."], "caution": "Some of these results are doubtful; see the notes after them.", "values": {"net_doping_per_cm3": [1e+18, 1e+19, 1e+20, 1e+21], "seebeck_coefficient_microvolt_per_K": {"300 K": [-289, -118, -32, null], "600 K": [-380, -193, -67, null], "900 K": [-439, -248, -106, null]}, "seebeck_coefficient_with_scattering_by_density_of_states_microvolt_per_K": {"300 K": [-239, -80, -11, null], "600 K": [-325, -142, -20, null], "900 K": [-376, -186, -35, null]}, "seebeck_coefficient_by_axis_microvolt_per_K": {"a": {"300 K": [-289, -118, -32, null], "600 K": [-380, -193, -68, null], "900 K": [-440, -249, -108, null]}, "c": {"300 K": [-288, -117, -31, null], "600 K": [-378, -191, -64, null], "900 K": [-436, -244, -98, null]}}, "conductivity_over_relaxation_time_1e18_per_ohm_m_s": {"300 K": [0.14, 1.3, 10, null], "600 K": [0.13, 1.3, 10, null], "900 K": [0.12, 1.2, 9.8, null]}, "conductivity_over_relaxation_time_by_axis_1e18_per_ohm_m_s": {"a": {"300 K": [0.16, 1.6, 12, null], "600 K": [0.15, 1.5, 12, null], "900 K": [0.14, 1.4, 12, null]}, "c": {"300 K": [0.092, 0.87, 6.6, null], "600 K": [0.085, 0.82, 6.5, null], "900 K": [0.078, 0.76, 6.1, null]}}, "fermi_level_above_the_conduction_band_bottom_eV": {"300 K": [-0.02, 0.07, 0.33, null], "600 K": [-0.1, 0.04, 0.32, null], "900 K": [-0.2, 0.0, 0.3, null]}, "conductivity_mass_in_electron_masses": {"300 K": [0.2, 0.21, 0.27, null], "600 K": [0.22, 0.22, 0.28, null], "900 K": [0.23, 0.24, 0.29, null]}, "seebeck_mass_in_electron_masses": {"300 K": [0.2, 0.2, 0.23, null], "600 K": [0.21, 0.21, 0.25, null], "900 K": [0.22, 0.22, 0.28, null]}, "highest_power_factor_over_relaxation_time_1e10_W_per_m_K2_s": {"300 K": 1.9, "600 K": 7.5, "900 K": 17}, "doping_at_that_power_factor_per_cm3": {"300 K": 7e+18, "600 K": 2e+20, "900 K": 3e+20}, "seebeck_coefficient_at_that_power_factor_microvolt_per_K": {"300 K": -137, "600 K": -60, "900 K": -87}, "with_a_coefficient_of_at_least_100_microvolt_per_K": {"highest_power_factor_over_relaxation_time_1e10_W_per_m_K2_s": {"600 K": 5.1, "900 K": 12}, "doping_at_that_power_factor_per_cm3": {"600 K": 2e+19, "900 K": 1e+20}, "seebeck_coefficient_at_that_power_factor_microvolt_per_K": {"600 K": -135, "900 K": -100}}, "gap_of_these_bands_eV": 2.28}, "structure": {"cell": {"a": 5.811, "c": 10.819}, "sites": [["Hg", "2a", 0, 0, 0], ["Al", "2b", 0, 0, 0.5], ["Al", "2c", 0, 0.5, 0.25], ["Se", "8g", 0.2279, 0.2307, 0.6377]], "relaxed_in": "r²SCAN", "starting_structure": "a measured one from the Crystallography Open Database"}, "ground_state": {"method": "r²SCAN", "program": "dft", "energy_above_hull_meV_per_atom": 0, "magnetic_order": "none"}, "notes_on_the_results": {"notes": ["The bands are r²SCAN's, corrected by a fit to HSE06's own levels at 40 k-points. Near the edges the fit misses a point that is left out of it by about 3 meV, on average.", "The bands have a gap of 2.28 eV, against a gap of 1.82 eV in r²SCAN with spin–orbit coupling.", "Within 0.3 eV of their bottom, the conduction bands have minima at Γ (one valley).", "A null Seebeck coefficient at one doping is where the Fermi level would lie over 0.5 eV beyond the gap, which wasn't calculated.", "The highest power factor is sought among the dopings of 10¹⁷ to 10²¹ per cm³ that give the coefficient the carriers' own sign, and leave the Fermi level within 0.5 eV of the gap. At 600 and 900 K it is still rising at one of those limits. At 600 and 900 K its coefficient is under 100 μV/K in size, so the carriers' own conduction of heat would leave a poor thermoelectric.", "The remaining notes are on the crystal's structure and ground state.", "Learned potentials relaxed some other structures of this formula and put them higher, and DFT didn't calculate them, so one may still be lower."]}, "run_times": {"this_property": ["r²SCAN+SOC single point with band energies, 5 runs (7 atoms, 4×4×4 k-mesh): from 10 s (bands at 15 k-points) to 33 s (bands at 159 k-points) on 16 vCPUs (Intel Xeon), summing to 83 s.", "r²SCAN+SOC single point with band energies (7 atoms, 4×4×4 k-mesh, bands at 6 k-points): 23 s on 4 vCPUs (Intel Xeon).", "Gaussian-process model of a hybrid's correction to the bands, 3 runs: 1 to 2 s each on 4 vCPUs (Intel Xeon), summing to 5 s.", "HSE06+SOC single point with band energies, 2 runs (7 atoms, 3×3×3 k-mesh, light settings): 1.9 min (bands at 15 k-points) and 2.0 min (bands at 19 k-points) on 16 vCPUs (Intel Xeon).", "BoltzTraP2, band interpolation and Boltzmann transport (7 atoms, 12 bands, 248 irreducible k-points): 14 s on 4 vCPUs (Intel Xeon).", "BoltzTraP2, band interpolation and search for valleys (7 atoms, 12 bands, 248 irreducible k-points): 10 s on 4 vCPUs (Intel Xeon).", "Together these used 89 vCPU-minutes."]}}